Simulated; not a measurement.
{"property": "capture of carriers at a defect's level", "host": "monoclinic HfO₂", "formula": "HfO2", "space_group": "P2_1/c", "defect": "Lu on a site of Hf next to N on a site of O", "symbol": "Lu_Hf–N_O", "level": "(+3/+2)", "lies_on": "site 2 of O's 2 kinds (3 Hf at a mean 2.08 Å in the crystal)", "series": ["Capture at the levels of Lu_Hf–N_O in monoclinic HfO₂", "Capture at the (+3/+2) level of Lu_Hf in monoclinic HfO₂, alone and with a neighbouring defect", "Capture at the (+3/+2) level of N_O in monoclinic HfO₂, alone and with a neighbouring defect"], "method": "Every value is calculated by DFT, and not measured, in our plane-wave PAW DFT code. Each is under its method's name: the screened hybrid HSE06; DD-r²SCAN, which is r²SCAN with a share of 1/ε∞ = 0.22 of unscreened exact exchange; the middle-range hybrid HISS; or plain r²SCAN, whose gap is too narrow. The cell has 144 sites, on r²SCAN's lattice, with one mean-value k-point and smooth cutoffs centred on 510 eV (HSE06 and HISS) and 540 eV (DD-r²SCAN and r²SCAN). Each charge's start came from a search of many sites, shapes and spins in r²SCAN and HSE06, on an earlier build. HSE06 relaxed those starts. To find two states that a downhill path joins, one charge's structure is then given the other charge and relaxed. Each method relaxed both states at those spins, and followed each along the line through the minima, with closed shells kept unpolarised. Lower electronic states were searched for at both minima's structures, and not at the other points. The points take a looser SCF tolerance than the default, which moved a test's energy by under 0.2 meV. Where the carrier leaves its orbital on the defect, the difference of the two curves is extended as a straight line. Levels have Kumagai and Oba's correction (Phys. Rev. B 89, 195205), and count from that method's own band edges. The ions beyond the cell are added, as a second vibration that a point charge displaces, to the relaxation energies, Huang–Rhys factors, light, barriers and cross-sections. Cross-sections follow Alkauskas, Yan and Van de Walle (Phys. Rev. B 90, 075202), on each method's anharmonic curves. All take HSE06's electron–phonon coupling with the bands within 26 meV of the edge, uncorrected for the cell's charge, and a point charge's Sommerfeld factor at HSE06's harmonic mean mass. That analysis is by our own code. There is no spin–orbit coupling, dispersion term, vibrational entropy or narrowing of the gap by vibrations.", "lab_check": {"result": "This kind missed most of the marks that were set before it was compared with measurements. Only its levels passed. The figures are HSE06's, mostly for Si, Ge and GaN, and no gate oxide or silicon nitride was checked.", "levels": "Passed in HSE06 and DD-r²SCAN, and missed in the other two. 55 of 57 were found, and missed by 0.13 eV on average (10% of the gap), and by up to 0.67. DD-r²SCAN's missed by 0.13, HISS's by 0.18 and r²SCAN's by 0.28. Differences within a host missed by 0.14 eV, which is 90% of their mean size, though those over 0.2 eV had the right sign in 93% of pairs. The only three in oxides (Ga₂O₃ and ZnO) were all about 0.4 eV too shallow (34 to 71% of their depth). HSE06's gaps of GaN and AlN are 8% too narrow, and the other hybrids' 5 to 16% too wide. Oxides' gaps may be further off.", "relaxation_energies": "Missed. 20 were too large by 0.17 eV on average (53% of the measured mean), as an offset and not a factor, and the other hybrids' were larger still. In GaN about 0.07 eV of that comes from how the measured ones are defined. Changes within a host were good to 28%, and those over 0.1 eV had the right sign in 96% of pairs. Ten phonon energies were 37% too low, largely as they leave out the ions beyond the cell.", "light": "Missed. All 16 energies were too low, by 0.45 eV on average (17%; DD-r²SCAN's missed by 12% and HISS's by 11%) and by up to 1.3 in ZnO, though changes over 0.2 eV within a host all had the right sign. Ten widths in GaN were within 11% on average, but their order was unreliable.", "cross_sections": "Missed badly. 30 of 44 got a value. The 16 that release under three times their relaxation energy were off by a median factor of 10, and by up to 10⁵. The other 14 were off by a median factor of about 6,000, and by up to 10¹⁰ or more, nearly all too low, as were all 7 at attractive centres.", "barriers": "Missed. The cross-sections' own had a value for only 11, which missed by 0.02 eV on average, or as much as their size. Of the 16 classical barriers on the curves, 8 were under 0.1 eV, and the rest were 0.12 to 2.3 eV. So a high barrier or a small cross-section here doesn't show that the real capture is slow."}, "known_error": "A random sample, of 69 levels of 25 defects, was repeated in HSE06 in a cell about twice as large, at one k-point. In gaps over 2 eV the levels moved by 0.3% of the gap on average, the relaxation energies by 1.5% of their mean and the barriers by 5% of theirs. In narrower gaps those were 1.3%, 7% and 27%, the last mostly in a few cases. Cross-sections typically moved under twofold, but at worst by over 10⁵ (in Ge). By the later, fuller set of those repeats, about one in nine distances between the minima, and one in seven Huang–Rhys factors, moved by 10% or more. Searching 26 crossings in all coordinates changed their barriers by about 20% of their mean, and lowered 5 by over 0.1 eV. In a small cell, VASP's HSE06 repeated 172 sums of the two relaxation energies to 0.3% of their mean in the wider gaps, and to 0.5% in the narrower. In one more it ended in another electronic state, and was 55% higher. A barrier that rests on an extended curve is rough. Searching 61 defects again, with three times the random moves, found a lower state at 7 of their 183 stable charges (4%).", "definitions": "Q is the mass-weighted distance along the straight line from the higher charge's minimum (x = 0) to the lower's (x = 1). A charge's relaxation energy is its energy at the other's structure above its own minimum. Its phonon energy is from the cell's curvature along Q about that minimum, and its Huang–Rhys factor counts the phonons in its relaxation. A barrier on the curves is the least classical energy at which the two states meet, with the carrier at its band's edge. Tunnelling or a crossing off the line can make a real activation energy far lower, and a repulsive centre's field adds to it. Marcus's is (released − λ)²/4λ, for the mean relaxation energy λ, where the two are within twofold. A capture is inverted if it releases more than the final charge's relaxation energy. Light's energies are vertical ones, between the level and that band's edge. They're given where they lie in the gap and both charges keep the carrier on the defect, and don't show that it glows. A width is at half height, for a Gaussian. It takes one vibration along the line for all those in the cell, and so is narrower than they would give wherever soft and stiff ones both take part. A cross-section is for direct capture by many phonons alone, into one final structure, and is the coefficient over √(3kT/m), with the density-of-states mass. It leaves out capture through excited or hydrogen-like states, other vibrations, Auger capture and light, so a real one can be far larger. The carrier is taken to be in its band, though many oxides trap holes by themselves. A host's atom between the sites, with an empty site beside it, has sometimes just swung aside by about 1 Å, with its bonds whole. A small v is a vacancy.", "notes_with_values_in_HSE06_unless_they_name_another_method": ["In this host HSE06 traps a hole with no defect, about 0.11 eV from its band's edge. So a defect binds one only by as much as its level is deeper than that.", "Some of these results are doubtful; see the notes after them."], "band_gap_eV": {"HSE06": 5.72, "DD-r²SCAN": 6.58, "HISS": 6.58, "r²SCAN": 4.59}, "level_above_valence_band_eV": {"HSE06": 1.45, "DD-r²SCAN": 1.89, "HISS": 1.96, "r²SCAN": 0.69}, "distance_between_the_minima_u½Å": {"HSE06": 2.86, "DD-r²SCAN": 2.88, "HISS": 2.9, "r²SCAN": 2.76}, "longest_move_of_an_atom_Å": {"HSE06": 0.17, "DD-r²SCAN": 0.17, "HISS": 0.16, "r²SCAN": 0.16}, "part_of_each_relaxation_energy_from_ions_beyond_the_cell_eV": 0.28, "states": [{"charge": 3, "net_spin_μB": 1, "structure_in_HSE06": "One O lies between the sites, with 1 N at 1.31 Å, 1 Hf at 2.23 Å, 4 O at 2.24 to 2.81 Å and 1 Lu at 2.33 Å. One Lu lies on a 7-fold site of Hf, with 6 O at 2.10 to 2.33 Å and 1 N at 2.75 Å. One N lies between the sites, with 2 O at 1.31 to 1.35 Å, 2 Hf at 2.31 to 2.60 Å and 1 Lu at 2.75 Å. A 3-fold site of O is empty, 1.06 Å from the O, 2.22 Å from the Lu and 2.34 Å from the N. A 3-fold site of O is empty, 1.97 Å from the O, 2.26 Å from the Lu and 1.08 Å from the N. The two empty sites are 2.79 Å apart.", "relaxation_is_a_rough_one_from_an_extended_curve_in": "r²SCAN", "relaxation_energy_eV": {"HSE06": 1.36, "DD-r²SCAN": 1.43, "HISS": 1.48, "r²SCAN": 1.2}, "phonon_energy_meV": {"HSE06": 35, "DD-r²SCAN": 35, "HISS": 36, "r²SCAN": 34}, "Huang_Rhys_factor": {"HSE06": 35.0, "DD-r²SCAN": 36.0, "HISS": 37.0, "r²SCAN": 30.0}}, {"charge": 2, "net_spin_μB": 0, "structure_in_HSE06": "One O lies between the sites, with 1 N at 1.42 Å, 1 Hf at 2.17 Å, 1 Lu at 2.26 Å and 4 O at 2.36 to 2.80 Å. One Lu lies on a 7-fold site of Hf, with 6 O at 2.12 to 2.26 Å and 1 N at 2.70 Å. One N lies 0.95 Å from a 3-fold site of O, with 2 O at 1.42 to 1.47 Å, 2 Hf at 2.20 to 2.40 Å and 1 Lu at 2.70 Å. A 3-fold site of O is empty, 1.06 Å from the O, 2.18 Å from the Lu and 2.44 Å from the N.", "relaxation_energy_eV": {"HSE06": 1.37, "DD-r²SCAN": 1.42, "HISS": 1.47, "r²SCAN": 1.28}, "phonon_energy_meV": {"HSE06": 33, "DD-r²SCAN": 34, "HISS": 34, "r²SCAN": 33}, "Huang_Rhys_factor": {"HSE06": 36.0, "DD-r²SCAN": 37.0, "HISS": 38.0, "r²SCAN": 34.0}}], "electron_capture": {"reaction": "Lu_Hf–N_O(+3) + e⁻ → Lu_Hf–N_O(+2)", "centre": "attractive", "energy_released_eV": {"HSE06": 4.27, "DD-r²SCAN": 4.69, "HISS": 4.61, "r²SCAN": 3.89}, "Marcus's_barrier_eV": {"HSE06": 1.54, "DD-r²SCAN": 1.87, "HISS": 1.66, "r²SCAN": 1.42}, "emitted_light_eV": {"HSE06": 2.9, "DD-r²SCAN": 3.27, "HISS": 3.14, "r²SCAN": 2.62}, "its_width_at_0_K_eV": {"HSE06": 0.57, "DD-r²SCAN": 0.58, "HISS": 0.59, "r²SCAN": 0.56}, "absorbed_light_that_frees_the_carrier_eV": {"HSE06": 5.63, "DD-r²SCAN": 6.11, "HISS": 6.1}, "doubts_on_the_cross_section": "In HSE06 the capture releases over three times its relaxation energy, where one vibration gives far too little, and other routes usually take over. An attractive centre often captures much faster through its hydrogen-like states.", "direct_multiphonon_cross_section_at_300_K_cm²": {"HSE06": "under 1e-24", "DD-r²SCAN": "under 1e-24", "HISS": "under 1e-24", "r²SCAN": "under 1e-24"}, "in_HSE06": {"coupling_eV_per_u½Å": 0.0063, "coupling_taken_at": "Lu_Hf–N_O(+2)", "Sommerfeld_factor_at_300_K": 31.0}}, "hole_capture": {"reaction": "Lu_Hf–N_O(+2) + h⁺ → Lu_Hf–N_O(+3)", "centre": "repulsive", "energy_released_eV": {"HSE06": 1.45, "DD-r²SCAN": 1.89, "HISS": 1.96, "r²SCAN": 0.69}, "barrier_rests_on_an_extended_curve_in": "HSE06 and r²SCAN", "barrier_on_the_curves_eV": {"HSE06": 0.0, "DD-r²SCAN": 0.04, "HISS": 0.04, "r²SCAN": 0.06}, "Marcus's_barrier_eV": {"HSE06": 0.0, "DD-r²SCAN": 0.04, "HISS": 0.04, "r²SCAN": 0.06}, "emitted_light_eV": {"HSE06": 0.09, "DD-r²SCAN": 0.47, "HISS": 0.48}, "absorbed_light_that_frees_the_carrier_eV": {"HSE06": 2.82, "DD-r²SCAN": 3.31, "HISS": 3.43, "r²SCAN": 1.97}, "no_cross_section": "No usable electron–phonon coupling was obtained."}, "agreement_between_methods": {"the_level_lies": {"in the gap's lower half": "HSE06, DD-r²SCAN, HISS and r²SCAN"}, "the_lower_barrier_on_the_curves_is": {"the hole's": "HSE06, DD-r²SCAN, HISS and r²SCAN"}, "the_electron's_capture_is": {"inverted": "HSE06, DD-r²SCAN, HISS and r²SCAN"}, "the_hole's_capture_is": {"inverted": "HSE06, DD-r²SCAN and HISS", "not inverted": "r²SCAN"}, "range_of_λ_among_the_hybrids_as_percent_of_its_mean": 8}, "atoms_in_HSE06": {"orbital_that_takes_the_carrier": "By Löwdin's projections at x = 0.5 and one k-point, which can make like atoms differ, it has 44% on N1 (mostly p), 20% on O1 (mostly p), 12% on O2 (mostly p) and 7% on Hf3 (mostly d), and 1% on the half of the atoms that is furthest from the defect.", "bonds_and_near_distances_that_change_most_Å_from_+3_to_+2": ["Hf2–N1 2.603 → 2.398", "Hf5–O2 2.595 → 2.435", "O2–N1 1.354 → 1.472", "Hf3–O1 3.098 → 2.980", "O1–O2 2.24 → 2.36", "Hf3–N1 2.314 → 2.201", "O1–N1 1.314 → 1.417"], "columns": "atom | place at x = 0, in Å from the defect's middle | move to x = 1, in Å | moments at x = 0 and 1, in μB | Bader charges likewise", "nearest_atoms": ["O1 | -0.34 0.68 0.30 | 0.00 -0.03 -0.01 | 0.21 0.00 | -0.79 -0.92", "Lu1 | 0.93 -1.24 0.66 | 0.00 0.05 -0.01 | 0.01 0.00 | 2.23 2.23", "N1 | -0.36 0.53 -1.01 | 0.00 -0.14 -0.10 | 0.45 0.00 | 0.08 -0.29", "O2 | -0.57 1.67 -1.70 | -0.01 -0.01 -0.12 | 0.16 0.00 | -0.84 -0.95", "O3 | 1.58 -2.60 2.12 | -0.01 0.01 0.00 | 0.00 0.00 | -1.40 -1.40", "O4 | -0.98 -2.06 0.25 | 0.01 -0.02 0.01 | 0.00 0.00 | -1.38 -1.38", "O5 | 1.98 -2.67 -0.59 | 0.00 0.02 -0.01 | 0.00 0.00 | -1.40 -1.41", "Hf1 | -2.23 1.61 1.03 | 0.06 -0.04 -0.04 | 0.02 0.00 | 2.77 2.77", "O6 | 1.82 0.04 2.26 | 0.02 0.00 0.02 | 0.00 0.00 | -1.42 -1.42", "Hf2 | -1.80 -1.56 -1.58 | 0.04 0.06 0.02 | 0.03 0.00 | 2.73 2.73", "O7 | 2.38 0.04 -0.48 | 0.04 0.01 0.03 | 0.01 0.00 | -1.41 -1.41", "Hf4 | 0.48 1.20 3.37 | 0.00 -0.01 0.00 | 0.00 0.00 | 2.75 2.75", "O8 | -1.28 2.08 2.84 | 0.01 -0.01 -0.01 | 0.00 0.00 | -1.37 -1.37", "Hf5 | -1.21 1.42 -4.20 | 0.01 0.00 0.04 | 0.00 0.00 | 2.77 2.77"]}, "curves_in_HSE06": {"columns": "x | Q in u½Å | the cell's energy in eV above its own minimum, of Lu_Hf–N_O(+3) | of Lu_Hf–N_O(+2). Brackets mark a point that the curve leaves out, as one charge's electrons are changing their state there or before it, and a dash one that wasn't obtained.", "points": ["-1.41 | -4.03 | 2.612 | 6.357", "-1.05 | -3.01 | 1.411 | 4.613", "-0.70 | -2.01 | 0.611 | 3.166", "-0.35 | -1.00 | 0.148 | 1.987", "0.00 | 0.00 | 0.000 | 1.083", "0.25 | 0.72 | 0.072 | 0.607", "0.50 | 1.43 | 0.282 | 0.269", "0.75 | 2.15 | 0.620 | 0.067", "1.00 | 2.86 | 1.077 | 0.000", "1.36 | 3.90 | (1.885) | 0.139", "1.75 | 5.01 | (2.419) | 0.599", "2.15 | 6.15 | – | 1.400", "2.56 | 7.34 | – | 2.601"]}, "host_crystal": {"primitive_cell_Å": ["5.1136 0.0000 -0.0068", "0.0000 5.1816 0.0000", "-0.8647 0.0000 5.2237"], "supercell_matrix": [[-1, 2, -1], [1, 2, 1], [2, -1, -1]], "nearest_image_Å": 12.4, "means_over_directions_in_r²SCAN": {"optical_permittivity": 4.55, "static_permittivity": 17.6, "mean_longitudinal_optical_phonon_meV": 83}, "masses_of_one_band_and_valley_in_HSE06": {"electron": {"density_of_states": 1.6, "harmonic_mean": 1.3}, "hole": {"density_of_states": 3.1, "harmonic_mean": 2.7}}}, "notes_on_the_results": {"notes_with_values_in_HSE06_unless_they_name_another_method": ["In Lu_Hf–N_O(+3), N has left its site.", "In the search for starts Lu_Hf–N_O(+2) had another spin within 0.1 eV, so its spin is undecided."]}, "run_times": ["HSE06 relaxation and search for lower electronic states in our DFT code, 3 runs (144 atoms): 32 to 37 s each on one H100.", "HSE06 in our DFT code: both charges' relaxations, the points of both curves, and the searches for lower electronic states (144 atoms): 255 s on one H100.", "HSE06 relaxation of the perfect supercell, and band edges in the primitive cell, in our DFT code (144 atoms): 19 s on one H200.", "HSE06 electron–phonon couplings with the band edges in our DFT code (144 atoms): 158 s on one H100.", "DD-r²SCAN in our DFT code: both charges' relaxations, the points of both curves, and the searches for lower electronic states (144 atoms): 309 s on one H100.", "DD-r²SCAN relaxation of the perfect supercell, and band edges in the primitive cell, in our DFT code (144 atoms): 17 s on one H200.", "HISS in our DFT code: both charges' relaxations, the points of both curves, and the searches for lower electronic states (144 atoms): 302 s on one H100.", "HISS relaxation of the perfect supercell, and band edges in the primitive cell, in our DFT code (144 atoms): 49 s on one H200.", "r²SCAN in our DFT code: both charges' relaxations, the points of both curves, and the searches for lower electronic states (144 atoms): 1,136 s on 32 vCPUs (Intel Xeon 6975P-C).", "r²SCAN relaxation of the perfect supercell, and band edges in the primitive cell, in our DFT code (144 atoms): 20 s on 32 vCPUs (AMD EPYC)."]}